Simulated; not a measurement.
{"formula": "Li3PaV2S6", "space_group": "C2/m", "property": "altermagnetism and spin splitting", "method": {"name": "r²SCAN", "program": "dft", "known_error": "Its classing of a given order agreed with a second analysis for all 137 antiferromagnets in our tests, so it is as sure as the calculated order and structure."}, "notes": ["The values leave out spin–orbit coupling.", "The remaining notes are on the crystal's structure and ground state.", "Few compounds of Pa have been made, so a missing competing phase is likelier than usual.", "With spin–orbit coupling a gap in r²SCAN is usually too narrow, so it needn't be nearer the real one than the gap without.", "r²SCAN can choose the wrong magnetic order, or give one to a crystal that really has none."], "caution": "The crystal's structure or ground state is in some doubt; see the notes after the results.", "values": {"is_altermagnet": false, "largest_spin_moment_within_a_sphere_μB": 2.22}, "structure": {"cell": {"a": 6.267, "b": 10.852, "c": 6.542, "beta": 108.53}, "sites": [["Li", "2a", 0, 0, 0], ["Li", "4g", 0, 0.3322, 0], ["Pa", "2d", 0, 0.5, 0.5], ["V", "4h", 0, 0.1665, 0.5], ["S", "4i", 0.232, 0, 0.7417], ["S", "8j", 0.2459, 0.1742, 0.2595]], "relaxed_in": "r²SCAN", "starting_structure": "a calculated one from the Alexandria database"}, "ground_state": {"method": "r²SCAN", "program": "dft", "energy_above_hull_meV_per_atom": 0, "magnetic_order": "antiferromagnetic"}, "notes_on_the_results": {"notes": ["In the calculated order, spins are opposed in all of the V–V pairs at 3.62 Å. The real crystal's pattern can be another.", "It isn't an altermagnet, since an inversion takes one spin's atoms to the other's, which makes the two spins' bands the same at every k-point. None of the orders that were searched is one.", "The remaining notes are on the crystal's structure and ground state.", "Without a U, the gap in r²SCAN of a compound with moments on an open d shell can be several times too narrow."]}}